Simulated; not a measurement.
{"formula": "AgNbCl6", "space_group": "C2/m", "property": "effective masses", "method": {"name": "r²SCAN+rVV10 without spin–orbit coupling or phonons, as the bare bands' conductivity masses, averaged over each edge's carriers at 300 K", "program": "The DFT code and BoltzTraP2 26.3.1"}, "notes": ["A carrier's mass is the harmonic mean over directions.", "The distance to the next band is the least at one k-point, among the states within 0.1 eV of the edge.", "Coordinates of k are in the reciprocal axes of the conventional cell.", "The remaining notes are on the crystal's structure and ground state.", "r²SCAN+rVV10 puts Cu's and Ag's filled d levels too high, so such a compound's gap is typically 1 to 2 eV too narrow, and can close."], "caution": "Some of these results are doubtful; see the notes after them.", "values": {"electron_mass_mₑ": 2.1, "electron_masses_by_direction_mₑ": {"at 2° from [101]": 1.3, "along [10−1]": 1.8, "along b": 7.2}, "electron_mass_within_layers_mₑ": 1.5, "electron_density_of_states_mass_mₑ": 3.1, "effective_density_of_conduction_states_at_300_K_per_cm3": 1.4e+20, "conduction_bottom_at": "zone-boundary point k = (0, 1, 0)", "distance_to_the_next_conduction_band_eV": 0.16, "hole_mass_mₑ": 1.7, "hole_masses_by_direction_mₑ": {"along [101]": 0.71, "along b": 3.5, "at 2° from [10−1]": 23}, "hole_mass_within_layers_mₑ": 1.4, "hole_density_of_states_mass_mₑ": 3.2, "effective_density_of_valence_states_at_300_K_per_cm3": 1.4e+20, "valence_top_at": "zone-boundary point k = (0, 1, 0)", "distance_to_the_next_valence_band_eV": 0.48}, "structure": {"cell": {"a": 6.42, "b": 10.507, "c": 6.156, "beta": 105.42}, "sites": [["Ag", "2a", 0, 0, 0], ["Nb", "2d", 0, 0.5, 0.5], ["Cl", "4i", 0.2397, 0, 0.7073], ["Cl", "8j", 0.1971, 0.3393, 0.7395]], "relaxed_in": "r²SCAN+rVV10", "starting_structure": "a calculated one from the Alexandria database"}, "ground_state": {"method": "r²SCAN+rVV10", "program": "dft", "energy_above_hull_meV_per_atom": 36, "magnetic_order": "none"}, "notes_on_the_results": {"notes": ["The gap of these bands, 1.31 eV, is well under HSE06's with spin–orbit coupling, 2.20, so their edges may be other states than the real ones, or have other shapes."], "on_the_method": {"known_error": "These bands' gap is far from HSE06's, which our tests don't cover, and a light band's mass can then be off by a factor of two or more."}}, "run_times": {"this_property": ["r²SCAN+rVV10 single point with band energies, 5 runs (8 atoms, 60 k-points): from 7 s (bands at 88 k-points) to 13 s (bands at 320 k-points) on 16 vCPUs (Intel Xeon), summing to 51 s.", "BoltzTraP2, band interpolation and Boltzmann transport (8 atoms, 5 bands, 604 irreducible k-points): 8 s on 4 vCPUs (AMD EPYC).", "Together these used 14 vCPU-minutes."]}}